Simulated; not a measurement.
{"series": "Si on Zn in Zn₂SnO₄", "what_changes": "the dopant's concentration, and with it the shape of its ordered array", "about": "These values are gathered from the members' own records, and the series may have further members that aren't given here. A pair of members is compared in the methods that have both. The methods disagree on it if two put it in opposite orders, each by more than any stated margin, and it's otherwise too close to tell if one is within that margin. Signs are counted likewise. A percentage is null where the mean size is within the margin. Agreement between methods doesn't show that they're right.", "quantities": [{"quantity": "free electrons for each dopant, with holes negative", "methods_and_checks": ["Plane-wave PAW calculations in VASP 6.6.1 (our patched build) of ordered supercells with the undoped lattice, on r²SCAN's structures (with rVV10 in a layered host), with no spin–orbit coupling. Our own script unfolds their bands onto the host's."], "members": [{"member": "3.12% of the Zn sites (7.7×10²⁰ cm⁻³)", "note": "It takes the site Zn 4c, beside 4 O. Another site or form lies close, and the other methods might prefer it.", "r²SCAN": 2.0, "TASK": 2.0, "LAK": 2.0}, {"member": "6.25% of the Zn sites (1.5×10²¹ cm⁻³)", "note": "It takes the site Zn 4c, beside 4 O. Another site or form lies close, and the other methods might prefer it.", "HSE06": 2.0, "r²SCAN": 2.0, "TASK": 2.0, "LAK": 2.0}, {"member": "12.5% of the Zn sites (3.1×10²¹ cm⁻³)", "note": "It takes the site Zn 4c, beside 4 O. It lowers its site's symmetry to the point group 1. Here the host is distorted throughout the cell, which changes its bands too. In HSE06, r²SCAN, TASK and LAK a band edge isn't well defined.", "HSE06": 0.0, "r²SCAN": 0.0, "TASK": 0.0, "LAK": 0.0}], "agreement": {"margin": 0.15, "all methods": {"on_each_member's_sign": {"agree": 2, "disagree": 0, "too_close_to_tell": 1}, "on_each_pair's_order": {"agree": 2, "disagree": 0, "too_close_to_tell": 1}}, "TASK against r²SCAN": {"on_each_member's_sign": {"agree": 2, "disagree": 0, "too_close_to_tell": 1}, "on_each_pair's_order": {"agree": 2, "disagree": 0, "too_close_to_tell": 1}, "mean_difference": 0.0, "mean_absolute_difference_as_percent_of_the_mean_size": 0.0, "mean_absolute_difference_in_changes_between_members_as_percent_of_their_mean_size": 0.0}, "LAK against r²SCAN": {"on_each_member's_sign": {"agree": 2, "disagree": 0, "too_close_to_tell": 1}, "on_each_pair's_order": {"agree": 2, "disagree": 0, "too_close_to_tell": 1}, "mean_difference": 0.0, "mean_absolute_difference_as_percent_of_the_mean_size": 0.0, "mean_absolute_difference_in_changes_between_members_as_percent_of_their_mean_size": 0.0}, "HSE06 against r²SCAN": {"on_each_member's_sign": {"agree": 1, "disagree": 0, "too_close_to_tell": 1}, "on_each_pair's_order": {"agree": 1, "disagree": 0}, "mean_difference": 0.0, "mean_absolute_difference_as_percent_of_the_mean_size": 0.0, "mean_absolute_difference_in_changes_between_members_as_percent_of_their_mean_size": 0.0}}}, {"quantity": "the change in the gap between the host's band edges, at the undoped lattice, in eV", "methods_and_checks": ["Plane-wave PAW calculations in VASP 6.6.1 (our patched build) of ordered supercells with the undoped lattice, on r²SCAN's structures (with rVV10 in a layered host), with no spin–orbit coupling. Our own script unfolds their bands onto the host's. None of these functionals has the carriers' dynamical screening, which narrows a real doped crystal's gap, and only the hybrid has part of their exchange. The gap's narrowing by carriers missed our check: for Si in β-Ga₂O₃ and Zn in GaAs, HSE06 gave only about 12% of that inferred from measurements, and the meta-GGAs about 5%. It missed our check on the differences between one host's dopants. The array's shape matters. For 147 dopants in two shapes of cell, scaled to one concentration, r²SCAN's change of gap differed by a median of 0.012 eV (28% of it), and for one in ten by over 0.04 eV, or more than its own size. The edges are the host's own, at 0.56 of the way from Γ to Z and at Γ, and each is the mean of any states that the dopant splits, at one k-point of the cell. Its own states, a split-off one or another valley may lie further into the gap."], "members": [{"member": "3.12% of the Zn sites (7.7×10²⁰ cm⁻³)", "note": "It takes the site Zn 4c, beside 4 O. Another site or form lies close, and the other methods might prefer it.", "r²SCAN": -0.1, "TASK": -0.147, "LAK": -0.098}, {"member": "6.25% of the Zn sites (1.5×10²¹ cm⁻³)", "note": "It takes the site Zn 4c, beside 4 O. Another site or form lies close, and the other methods might prefer it.", "HSE06": -0.406, "r²SCAN": -0.138, "TASK": -0.211, "LAK": -0.132}, {"member": "12.5% of the Zn sites (3.1×10²¹ cm⁻³)", "note": "It takes the site Zn 4c, beside 4 O. It lowers its site's symmetry to the point group 1. Here the host is distorted throughout the cell, which changes its bands too. In HSE06, r²SCAN, TASK and LAK a band edge isn't well defined."}], "agreement": {"margin": 0.01, "all methods": {"on_each_member's_sign": {"agree": 2, "disagree": 0}, "on_each_pair's_order": {"agree": 1, "disagree": 0}}, "TASK against r²SCAN": {"on_each_member's_sign": {"agree": 2, "disagree": 0}, "on_each_pair's_order": {"agree": 1, "disagree": 0}, "mean_difference": -0.06, "mean_absolute_difference_as_percent_of_the_mean_size": 50.4, "mean_absolute_difference_in_changes_between_members_as_percent_of_their_mean_size": 68.4}, "LAK against r²SCAN": {"on_each_member's_sign": {"agree": 2, "disagree": 0}, "on_each_pair's_order": {"agree": 1, "disagree": 0}, "mean_difference": 0.004, "mean_absolute_difference_as_percent_of_the_mean_size": 3.4, "mean_absolute_difference_in_changes_between_members_as_percent_of_their_mean_size": 10.5}}}, {"quantity": "the change in the gap once the lattice is free, in eV", "methods_and_checks": ["Plane-wave PAW calculations in VASP 6.6.1 (our patched build) of ordered supercells with the undoped lattice, on r²SCAN's structures (with rVV10 in a layered host), with no spin–orbit coupling. Our own script unfolds their bands onto the host's. None of these functionals has the carriers' dynamical screening, which narrows a real doped crystal's gap, and only the hybrid has part of their exchange. The gap's narrowing by carriers missed our check: for Si in β-Ga₂O₃ and Zn in GaAs, HSE06 gave only about 12% of that inferred from measurements, and the meta-GGAs about 5%. It missed our check on the differences between one host's dopants. The array's shape matters. For 147 dopants in two shapes of cell, scaled to one concentration, r²SCAN's change of gap differed by a median of 0.012 eV (28% of it), and for one in ten by over 0.04 eV, or more than its own size. The edges are the host's own, at 0.56 of the way from Γ to Z and at Γ, and each is the mean of any states that the dopant splits, at one k-point of the cell. Its own states, a split-off one or another valley may lie further into the gap. To that is added the undoped host's change of gap, in r²SCAN, under the strain that would free the doped cell."], "members": [{"member": "3.12% of the Zn sites (7.7×10²⁰ cm⁻³)", "note": "It takes the site Zn 4c, beside 4 O. Another site or form lies close, and the other methods might prefer it.", "r²SCAN": -0.118, "TASK": -0.164, "LAK": -0.116}, {"member": "6.25% of the Zn sites (1.5×10²¹ cm⁻³)", "note": "It takes the site Zn 4c, beside 4 O. Another site or form lies close, and the other methods might prefer it.", "HSE06": -0.439, "r²SCAN": -0.171, "TASK": -0.245, "LAK": -0.165}, {"member": "12.5% of the Zn sites (3.1×10²¹ cm⁻³)", "note": "It takes the site Zn 4c, beside 4 O. It lowers its site's symmetry to the point group 1. Here the host is distorted throughout the cell, which changes its bands too. In HSE06, r²SCAN, TASK and LAK a band edge isn't well defined."}], "agreement": {"margin": 0.01, "all methods": {"on_each_member's_sign": {"agree": 2, "disagree": 0}, "on_each_pair's_order": {"agree": 1, "disagree": 0}}, "TASK against r²SCAN": {"on_each_member's_sign": {"agree": 2, "disagree": 0}, "on_each_pair's_order": {"agree": 1, "disagree": 0}, "mean_difference": -0.06, "mean_absolute_difference_as_percent_of_the_mean_size": 41.5, "mean_absolute_difference_in_changes_between_members_as_percent_of_their_mean_size": 52.8}, "LAK against r²SCAN": {"on_each_member's_sign": {"agree": 2, "disagree": 0}, "on_each_pair's_order": {"agree": 1, "disagree": 0}, "mean_difference": 0.004, "mean_absolute_difference_as_percent_of_the_mean_size": 2.8, "mean_absolute_difference_in_changes_between_members_as_percent_of_their_mean_size": 7.5}}}, {"quantity": "the Fermi level's depth into the conduction band, in eV", "methods_and_checks": ["Plane-wave PAW calculations in VASP 6.6.1 (our patched build) of ordered supercells with the undoped lattice, on r²SCAN's structures (with rVV10 in a layered host), with no spin–orbit coupling. Our own script unfolds their bands onto the host's. The rise of the absorption edge, or of the Fermi level over the valence edge, missed our check: for 10 donors in oxides and GaN, HSE06's was always above the measured one, by a median of 0.24 eV, or 82%, and the meta-GGAs' by 0.23 to 0.29 eV. It had the right order in 39 of the 41 pairs of one lab's samples that differ by over 0.05 eV. Between two shapes of cell, for 120 donors and acceptors in r²SCAN, the dopant's effect on the Fermi level differed by a median of 0.006 eV (2% of its depth), and for one in ten by over 0.04 eV (9%). Its effect on the mass differed by under 4% of the mass for nine in ten."], "members": [{"member": "3.12% of the Zn sites (7.7×10²⁰ cm⁻³)", "note": "It takes the site Zn 4c, beside 4 O. Another site or form lies close, and the other methods might prefer it.", "r²SCAN": 1.371, "TASK": 1.279, "LAK": 1.352}, {"member": "6.25% of the Zn sites (1.5×10²¹ cm⁻³)", "note": "It takes the site Zn 4c, beside 4 O. Another site or form lies close, and the other methods might prefer it.", "HSE06": 2.011, "r²SCAN": 1.877, "TASK": 1.769, "LAK": 1.866}], "agreement": {"margin": 0.03, "all methods": {"on_each_member's_sign": {"agree": 2, "disagree": 0}, "on_each_pair's_order": {"agree": 1, "disagree": 0}}, "TASK against r²SCAN": {"on_each_member's_sign": {"agree": 2, "disagree": 0}, "on_each_pair's_order": {"agree": 1, "disagree": 0}, "mean_difference": -0.1, "mean_absolute_difference_as_percent_of_the_mean_size": 6.2, "mean_absolute_difference_in_changes_between_members_as_percent_of_their_mean_size": 3.2}, "LAK against r²SCAN": {"on_each_member's_sign": {"agree": 2, "disagree": 0}, "on_each_pair's_order": {"agree": 1, "disagree": 0}, "mean_difference": -0.015, "mean_absolute_difference_as_percent_of_the_mean_size": 0.9, "mean_absolute_difference_in_changes_between_members_as_percent_of_their_mean_size": 1.6}}}, {"quantity": "the electrons' optical mass, in free electron masses", "methods_and_checks": ["Plane-wave PAW calculations in VASP 6.6.1 (our patched build) of ordered supercells with the undoped lattice, on r²SCAN's structures (with rVV10 in a layered host), with no spin–orbit coupling. Our own script unfolds their bands onto the host's. The masses missed our check against measured plasma energies: for 10 pairs of host and dopant, HSE06's median error was 32%, and the meta-GGAs' 19 to 34%. In HSE06, Mo in In₂O₃ got no mass, and counts as a miss. P in Ge was within 1%, Sn in In₂O₃ about 10% too light, C in GaAs 45% too heavy, and Nb in SrTiO₃ 65% too light. Two labs' masses for Al in ZnO themselves differ by a factor of 1.8. Between two shapes of cell, for 120 donors and acceptors in r²SCAN, the dopant's effect on the Fermi level differed by a median of 0.006 eV (2% of its depth), and for one in ten by over 0.04 eV (9%). Its effect on the mass differed by under 4% of the mass for nine in ten."], "members": [{"member": "3.12% of the Zn sites (7.7×10²⁰ cm⁻³)", "note": "It takes the site Zn 4c, beside 4 O. Another site or form lies close, and the other methods might prefer it.", "r²SCAN": 0.472, "TASK": 0.488, "LAK": 0.468}, {"member": "6.25% of the Zn sites (1.5×10²¹ cm⁻³)", "note": "It takes the site Zn 4c, beside 4 O. Another site or form lies close, and the other methods might prefer it.", "HSE06": 0.557, "r²SCAN": 0.611, "TASK": 0.638, "LAK": 0.593}], "agreement": {"margin": 0.04, "all methods": {"on_each_member's_sign": {"agree": 2, "disagree": 0}, "on_each_pair's_order": {"agree": 1, "disagree": 0}}, "TASK against r²SCAN": {"on_each_member's_sign": {"agree": 2, "disagree": 0}, "on_each_pair's_order": {"agree": 1, "disagree": 0}, "mean_difference": 0.0215, "mean_absolute_difference_as_percent_of_the_mean_size": 4.0, "mean_absolute_difference_in_changes_between_members_as_percent_of_their_mean_size": 7.9}, "LAK against r²SCAN": {"on_each_member's_sign": {"agree": 2, "disagree": 0}, "on_each_pair's_order": {"agree": 1, "disagree": 0}, "mean_difference": -0.011, "mean_absolute_difference_as_percent_of_the_mean_size": 2.0, "mean_absolute_difference_in_changes_between_members_as_percent_of_their_mean_size": 10.1}}}, {"quantity": "the electrons' optical mass over that of the undoped host's rigid bands with as many, less one, in %", "methods_and_checks": ["Plane-wave PAW calculations in VASP 6.6.1 (our patched build) of ordered supercells with the undoped lattice, on r²SCAN's structures (with rVV10 in a layered host), with no spin–orbit coupling. Our own script unfolds their bands onto the host's. Between two shapes of cell, for 120 donors and acceptors in r²SCAN, the dopant's effect on the Fermi level differed by a median of 0.006 eV (2% of its depth), and for one in ten by over 0.04 eV (9%). Its effect on the mass differed by under 4% of the mass for nine in ten."], "members": [{"member": "3.12% of the Zn sites (7.7×10²⁰ cm⁻³)", "note": "It takes the site Zn 4c, beside 4 O. Another site or form lies close, and the other methods might prefer it.", "r²SCAN": 1.0, "TASK": 1.0, "LAK": 1.0}, {"member": "6.25% of the Zn sites (1.5×10²¹ cm⁻³)", "note": "It takes the site Zn 4c, beside 4 O. Another site or form lies close, and the other methods might prefer it.", "HSE06": -1.0, "r²SCAN": 5.0, "TASK": 4.0, "LAK": 4.0}], "agreement": {"margin": 8.0, "all methods": {"on_each_member's_sign": {"agree": 0, "disagree": 0, "too_close_to_tell": 2}, "on_each_pair's_order": {"agree": 0, "disagree": 0, "too_close_to_tell": 1}}, "TASK against r²SCAN": {"on_each_member's_sign": {"agree": 0, "disagree": 0, "too_close_to_tell": 2}, "on_each_pair's_order": {"agree": 0, "disagree": 0, "too_close_to_tell": 1}, "mean_difference": -0.5, "mean_absolute_difference_as_percent_of_the_mean_size": null, "mean_absolute_difference_in_changes_between_members_as_percent_of_their_mean_size": null}, "LAK against r²SCAN": {"on_each_member's_sign": {"agree": 0, "disagree": 0, "too_close_to_tell": 2}, "on_each_pair's_order": {"agree": 0, "disagree": 0, "too_close_to_tell": 1}, "mean_difference": -0.5, "mean_absolute_difference_as_percent_of_the_mean_size": null, "mean_absolute_difference_in_changes_between_members_as_percent_of_their_mean_size": null}}}, {"quantity": "the rise of the vertical absorption edge with electrons, at the undoped lattice, in eV", "methods_and_checks": ["Plane-wave PAW calculations in VASP 6.6.1 (our patched build) of ordered supercells with the undoped lattice, on r²SCAN's structures (with rVV10 in a layered host), with no spin–orbit coupling. Our own script unfolds their bands onto the host's. None of these functionals has the carriers' dynamical screening, which narrows a real doped crystal's gap, and only the hybrid has part of their exchange. The rise of the absorption edge, or of the Fermi level over the valence edge, missed our check: for 10 donors in oxides and GaN, HSE06's was always above the measured one, by a median of 0.24 eV, or 82%, and the meta-GGAs' by 0.23 to 0.29 eV. It had the right order in 39 of the 41 pairs of one lab's samples that differ by over 0.05 eV."], "members": [{"member": "3.12% of the Zn sites (7.7×10²⁰ cm⁻³)", "note": "It takes the site Zn 4c, beside 4 O. Another site or form lies close, and the other methods might prefer it.", "r²SCAN": 1.265, "TASK": 1.124, "LAK": 1.248}, {"member": "6.25% of the Zn sites (1.5×10²¹ cm⁻³)", "note": "It takes the site Zn 4c, beside 4 O. Another site or form lies close, and the other methods might prefer it.", "HSE06": 1.602, "r²SCAN": 1.732, "TASK": 1.548, "LAK": 1.728}], "agreement": {"margin": 0.03, "all methods": {"on_each_member's_sign": {"agree": 2, "disagree": 0}, "on_each_pair's_order": {"agree": 1, "disagree": 0}}, "TASK against r²SCAN": {"on_each_member's_sign": {"agree": 2, "disagree": 0}, "on_each_pair's_order": {"agree": 1, "disagree": 0}, "mean_difference": -0.162, "mean_absolute_difference_as_percent_of_the_mean_size": 10.8, "mean_absolute_difference_in_changes_between_members_as_percent_of_their_mean_size": 9.2}, "LAK against r²SCAN": {"on_each_member's_sign": {"agree": 2, "disagree": 0}, "on_each_pair's_order": {"agree": 1, "disagree": 0}, "mean_difference": -0.0105, "mean_absolute_difference_as_percent_of_the_mean_size": 0.7, "mean_absolute_difference_in_changes_between_members_as_percent_of_their_mean_size": 2.8}}}, {"quantity": "the lattice's mean linear strain over the dopants' density, in Å³", "methods_and_checks": ["r²SCAN in VASP 6.6.1 (our patched build): the stress of an ordered supercell, relaxed at the undoped lattice, over the host's stiffness. Against measured lattices, for 17 dopants in Si, Ge, diamond, GaAs, GaSb and two oxides, the median error in the strain over the dopants' density was 0.25 Å³, or 9%, with every sign right, which passed our check. In those oxides, Nb's in SrTiO₃ was 1% too large, and Sn's in In₂O₃ 37% too small. It has no layered host."], "members": [{"member": "3.12% of the Zn sites (7.7×10²⁰ cm⁻³)", "note": "It takes the site Zn 4c, beside 4 O. Another site or form lies close, and the other methods might prefer it.", "r²SCAN": 1.79}, {"member": "6.25% of the Zn sites (1.5×10²¹ cm⁻³)", "note": "It takes the site Zn 4c, beside 4 O. Another site or form lies close, and the other methods might prefer it.", "r²SCAN": 1.7}, {"member": "12.5% of the Zn sites (3.1×10²¹ cm⁻³)", "note": "It takes the site Zn 4c, beside 4 O. It lowers its site's symmetry to the point group 1. Here the host is distorted throughout the cell, which changes its bands too. In HSE06, r²SCAN, TASK and LAK a band edge isn't well defined.", "r²SCAN": 0.95}]}]}